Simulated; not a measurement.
{"material": "amorphous Ge₁₀Se₇₆S₁₄", "nominal_atomic_percent": {"Ge": 10.0, "S": 14.0, "Se": 76.0}, "how_its_cells_were_made": "A learned potential (a NEP) cooled 6 melts of about 100 atoms (starting temperature 1200 K) at 0.7 K/ps, under 0.3 GPa, and another, PET-MAD, annealed them. VASP, in r²SCAN+rVV10 without spin, then relaxed each glass's atoms and volume at 0 K. The melts were cooled under a load, which was chosen to bring six trial glasses near their measured densities. So fast a quench leaves more disorder than a real glass has, and the composition may really crystallise or unmix.", "cell": "Number 2 of 6. One cell's values scatter about the glass's.", "atoms_in_the_cell": {"Ge": 10, "S": 14, "Se": 76}, "structure": {"method": "A learned potential's quench, last relaxed in r²SCAN+rVV10 by our DFT code.", "cubic_cell_side_angstrom": 14.482, "positions_angstrom": {"Ge": [[10.5, 8.88, 11.16], [2.82, 11.21, 11.97], [1.62, 9.52, 3.83], [8.11, 9.73, 9.57], [14.26, 11.91, 5.33], [4.36, 0.32, 2.17], [11.38, 13.76, 6.33], [7.38, 2.27, 1.48], [6.17, 10.59, 7.39], [3.14, 7.75, 11.94]], "S": [[14.41, 8.66, 5.08], [8.13, 5.38, 9.24], [5.42, 2.26, 2.57], [1.84, 11.49, 13.98], [8.06, 13.69, 12.32], [10.02, 8.7, 8.99], [5.92, 5.99, 5.89], [13.35, 7.33, 8.14], [12.24, 10.18, 11.69], [3.68, 9.23, 4.72], [6.83, 10.12, 5.26], [1.3, 11.72, 3.71], [1.89, 8.64, 1.8], [2.48, 0.58, 3.38]], "Se": [[1.75, 4.13, 5.76], [12.94, 6.63, 12.71], [7.98, 11.77, 8.38], [1.76, 2.62, 11.19], [3.81, 6.14, 10.31], [6.17, 13.97, 11.26], [0.6, 11.55, 7.59], [11.63, 10.17, 13.85], [12.15, 5.42, 8.31], [4.57, 5.85, 4.1], [2.04, 6.41, 6.25], [12.1, 13.16, 1.62], [0.0, 12.35, 13.13], [5.52, 5.2, 11.61], [7.87, 9.22, 1.38], [10.01, 9.62, 2.31], [6.13, 8.67, 8.8], [9.77, 12.79, 4.86], [10.45, 5.75, 6.83], [7.8, 6.6, 4.91], [8.86, 1.26, 12.73], [13.76, 6.71, 1.92], [4.28, 12.01, 7.58], [10.96, 4.43, 4.8], [3.49, 2.18, 13.86], [11.49, 2.48, 10.34], [6.76, 0.15, 9.03], [4.89, 8.73, 13.22], [2.4, 13.06, 10.54], [8.19, 3.27, 9.7], [7.45, 6.44, 11.13], [7.08, 2.47, 13.58], [2.54, 10.36, 7.21], [3.27, 5.11, 14.41], [8.44, 8.72, 5.8], [13.88, 5.17, 11.14], [3.19, 14.01, 5.23], [13.35, 14.08, 5.0], [7.9, 13.97, 5.69], [14.47, 3.59, 0.47], [8.83, 1.62, 5.56], [0.93, 14.24, 12.04], [13.12, 13.65, 9.6], [12.66, 3.02, 5.42], [10.67, 6.72, 12.16], [1.93, 4.26, 1.66], [10.47, 1.32, 7.22], [6.11, 2.37, 8.82], [3.56, 1.13, 6.86], [13.2, 3.09, 11.92], [5.14, 10.82, 12.17], [12.76, 10.13, 4.82], [10.68, 12.26, 14.39], [1.46, 3.13, 8.93], [1.8, 9.36, 10.88], [1.36, 1.07, 7.84], [12.39, 0.89, 1.11], [0.03, 3.9, 4.21], [1.75, 6.77, 13.59], [11.52, 6.51, 1.43], [0.15, 1.24, 0.2], [4.1, 2.26, 11.61], [3.79, 14.35, 14.42], [7.24, 13.27, 1.27], [8.5, 9.94, 11.89], [4.73, 7.98, 3.2], [6.82, 5.71, 1.2], [14.29, 8.93, 1.13], [5.6, 12.91, 2.92], [0.98, 6.77, 8.33], [10.54, 7.58, 3.31], [11.5, 0.24, 10.94], [8.73, 0.43, 2.09], [8.12, 7.28, 0.07], [8.32, 4.28, 2.39], [11.79, 12.32, 8.17]]}}, "density": {"method": "The volume that VASP's r²SCAN+rVV10 gave after the learned potential's quench.", "known_error": "It was about 4% under the measured density in 32 chalcogenide glasses and films.", "g_per_cm3": 3.92}, "thermal_conductivity": {"method": "Calculated by the harmonic theory of Allen and Feldman, in r²SCAN+rVV10 without spin, by our plane-wave PAW DFT code. That relaxed the cell's atoms again at its volume, to 0.003 eV/Å, and found its force constants by perturbation theory, at 300 eV and Γ. They were interpolated to 4×4×4 wavevectors, with the long-ranged forces of the Born charges. A mode's diffusivity sums its couplings to the others by the heat flux, and we gave that sum's delta function a Gaussian's standard deviation of 0.38 meV, which is four spacings of the lower half of the modes. The modes have Bose–Einstein statistics, and the structure is frozen at every temperature. Anharmonicity, the long free paths of sound waves, any electrons' heat and a film's interfaces are left out.", "known_error": "It usually reads low, and it failed its check on changes. For about 35 chalcogenide glasses and films at room temperature, it gave a median of about 0.75 of the measured value, and 0.6 to 1.15 for eight in ten. Most bulk selenides read about 0.7, as did Ge₂Sb₂Te₅, the best-measured film, while one laboratory's films and two Te-rich glasses mostly read high. It followed the changes among bulk Ge–Ga–Se glasses, but among like tellurides it did worse than assuming none. Other temperatures are unchecked, and many such glasses soften or crystallise below 600 K.", "at_300_k_w_per_m_k": 0.125, "along_x_y_and_z_at_300_k_w_per_m_k": [0.13, 0.125, 0.121], "by_temperature_w_per_m_k": {"100 K": 0.117, "150 K": 0.122, "200 K": 0.124, "250 K": 0.125, "300 K": 0.125, "400 K": 0.126, "500 K": 0.126, "600 K": 0.126}}, "dielectric_response": {"method": "Perturbation theory in r²SCAN+rVV10 by our DFT code, on one shifted k-point, with the ions' part from the harmonic modes at Γ. One soft mode can dominate that part in a cell.", "known_error": "These weren't checked against measurements, and defect levels in a quenched cell's gap can inflate them. In 99 chalcogenide cells the electronic constant was a median 6% above that of a method in VASP, and the static one 9%.", "electronic_dielectric_constant": 6.42, "static_dielectric_constant": 7.67, "mean_born_charges_e": {"Ge": 2.46, "S": -0.85, "Se": -0.17}}, "run_times": ["r²SCAN+rVV10 relaxation, perturbation theory with a field and Allen–Feldman sums in our DFT code (100 atoms): 1,120 s on 16 vCPUs (AMD EPYC)."]}